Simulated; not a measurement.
{"step": "(CH3)3CN* + O* → CH3C(CH2)(CH3)N* + OH*", "face": "W(110)", "about": "Part of a network of reactions for the thermal atomic layer deposition of W on itself. The slab was cut from the crystal at rev-vdW-DF2's lattice (a = 3.172 Å), and is 6.7 Å thick, with its lowest 50% of atoms held. In rev-vdW-DF2's tests of this slab with Cl, CO and an adatom, a finer k-mesh than the energies' moved an energy of adsorption by up to 0.04 eV (2.1%), a wider cell (where the site was the same) by 0.010 eV (0.5%), and more held layers by 0.02 eV (0.8%), where the percentages are of those energies' mean size.", "method": "Plane-wave PAW DFT in our DFT code. rev-vdW-DF2 made the structures and vibrations, from starts that learned potentials proposed, and r²SCAN+rVV10, optB88-vdW and RPBE are single points on those structures. optB88-vdW is close kin to rev-vdW-DF2, so their agreement shows little, and RPBE has no dispersion, so it binds large fragments too weakly. A star marks what is adsorbed. Each fragment is alone in its cell on a clean face, where a film that grows is crowded and rough. Energies are electronic, with no zero-point energy unless they say so. The slab is W64, with its lowest 32 atoms held, in a cell of 1.14 nm² by 25 Å, with a dipole correction. Its k-mesh is 3×3 for structures and 3×3 for energies, which are extrapolated from a Gaussian smearing of 0.2 eV. Each energy had a search for lower electronic states. rev-vdW-DF2's also tested for a magnet, and the other methods have spin only where it found one. Wavenumbers are with the slab held still, so by the reduced mass the stretch of a bond to one of its atoms is too low, by up to about half where that atom is much the lighter. Reactants and products are each at their lowest found, and apart, from runs that aren't among those timed here. Atoms count as bonded within 1.22 times the sum of their covalent radii plus 0.1 Å, and hollows of different stacking aren't told apart.", "search": "The learned potential PET-MAD began 18 scans and 40 guesses with the bonds half made, and refined the lowest, which it also tried at 24 other places. Another learned potential climbed from 32 copies of the lowest tops. DFT tried 4 of the lowest paths, and a lower one may exist. Moves between sites and conformers are taken to be faster than the step. One calculator jumped between all these structures, which is the likely cause of any warning on its trajectory's energy.", "known_errors": ["Against 15 barriers of small molecules on Ru, Rh, Ir and NiAl, derived from measurements (three are those of functionals that match molecular beams, one of them RPBE), the mean absolute error was 0.41 eV (46% of the mean size) in rev-vdW-DF2, 0.50 (55%) in r²SCAN+rVV10, 0.35 (39%) in optB88-vdW and 0.16 (18%) in RPBE. On average rev-vdW-DF2 put the 7 from the gas 0.56 eV (77%) too low, the 5 splittings on the surface 0.29 eV (31%) too low and the 3 recombinations 0.28 eV (22%) too high. In rev-vdW-DF2, 29 differences between them of over 0.2 eV (0.87 on average) were 58% off, and 86% had the right sign. So rev-vdW-DF2 missed our pass mark (0.2 eV and 25%, with differences under 50% off and 85% right in sign). RPBE met it. Trends between faces are barely tested. No measured case had a halogen, a precursor or a large ligand, or was on Mo or a silicide.", "A random 162 steps were searched again on PET-MAD alone, about three times as hard and from another seed. In rev-vdW-DF2 its top was over 0.1 eV lower (about 14% of a typical barrier) in 24, and that much higher in 11. Only 10 of the lower ones were converged saddles that lead to the products, and those were at most 0.5 eV lower.", "As a test of the program alone, VASP made r²SCAN+rVV10 single points on the same structures for 1099 steps of smaller fragments without spin. Its barriers differed from our DFT code's by a mean 0.004 eV (0.6% of their mean size), and by at most 0.03."], "outcome": "The top is a saddle that was converged on DFT's forces, with a negative curvature along its mode. DFT relaxations from its two sides gave the structures before and after it. Those could stop at 0.05 eV/Å, so either may be a shelf and no true minimum.", "top_above_the_reactants_eV": {"rev-vdW-DF2": 1.61, "r²SCAN+rVV10": 1.66, "optB88-vdW": 1.7, "RPBE": 1.8, "range": "0.19 eV, 11% of their mean size (0.09 eV without RPBE)"}, "reaction_energy_eV": {"rev-vdW-DF2": 0.97, "r²SCAN+rVV10": 0.93, "optB88-vdW": 1.09, "RPBE": 1.17, "range": "0.24 eV, 23% of their mean size (0.16 eV without RPBE)", "signs": "agree"}, "rates": {"about": "By transition-state theory, at kT/h over the highest in free energy of the top and the two sides, with no tunnelling, diffusion or count of equivalent paths. Where two fragments meet, a constant is per site, and is to be multiplied by both coverages. The adsorbate's atoms vibrate harmonically on a rigid slab, with imaginary modes and those under 50 cm⁻¹ raised to that, which understates the entropy of what is loosely bound.", "°C": [200, 300, 400], "forward": {"rev-vdW-DF2_zero_point_change_to_the_top_eV": -0.14, "rev-vdW-DF2_prefactor_over_the_top_at_300_°C_per_s": "1.0e+12", "log10_rate_constant_per_s": {"rev-vdW-DF2": [-3.7, -0.9, 1.0], "r²SCAN+rVV10": [-4.2, -1.4, 0.6], "optB88-vdW": [-4.7, -1.7, 0.3], "RPBE": [-5.7, -2.6, -0.4], "range": [2.0, 1.7, 1.4], "range_without_RPBE": [1.0, 0.8, 0.7]}}, "backward": {"rev-vdW-DF2_zero_point_change_to_the_top_eV": -0.09, "rev-vdW-DF2_prefactor_over_the_top_at_300_°C_per_s": "5.0e+12", "log10_rate_constant_per_s": {"rev-vdW-DF2": [6.8, 7.8, 8.6], "r²SCAN+rVV10": [5.8, 7.0, 7.9], "optB88-vdW": [7.1, 8.1, 8.8], "RPBE": [7.0, 8.0, 8.7], "range": [1.3, 1.1, 0.9], "range_without_RPBE": [1.3, 1.1, 0.9]}}}, "in_rev-vdW-DF2": {"apart": {"(CH3)3CN*": "N to 3 W", "O*": "O to 3 W", "CH3C(CH2)(CH3)N*": "C to 2 W; H to 1 W; N to 3 W", "OH*": "O to 3 W"}, "along_the_path": {"before": {"eV_against_the_top_on_the_structures_mesh": -1.58, "parting_C6–H8_Å": 1.1, "forming_H8–O15_Å": 2.49, "bonded": "N to 3 W; O to 3 W"}, "top": {"eV_against_the_top_on_the_structures_mesh": 0.0, "parting_C6–H8_Å": 1.56, "forming_H8–O15_Å": 1.13, "bonded": "C to 1 W; H to 1 W; N to 3 W; O to 3 W"}, "after": {"eV_against_the_top_on_the_structures_mesh": -0.19, "parting_C6–H8_Å": 2.49, "forming_H8–O15_Å": 0.98, "bonded": "C to 1 W; N to 3 W; O to 2 W"}}, "at_the_top": {"bonds_to_the_slab_Å": {"C6–W(s)": [2.42], "H8–W(s)": [2.1], "N14–W(s)": [2.1, 2.1, 2.1], "O15–W(s)": [2.08, 2.1, 2.37]}, "own_bonds_Å": {"C1–C5": 1.53, "C5–C6": 1.55, "C5–C10": 1.53, "C5–N14": 1.5}, "bader_charge_e": -2.01, "bader_charges_e": {"C1": 0.02, "C5": 0.33, "C6": -0.41, "C10": 0.01, "N14": -1.28, "O15": -1.17}, "work_function_eV": {"clean": 5.02, "with_it": 4.4}, "d_band_centre_of_the_bonded_atoms_when_clean_eV": 0.0, "largest_move_of_a_slab_atom_Å": 0.2, "wavenumbers_cm-1": "807i 74 121 145 220 228 259 274 314 330 364 373 407 503 515 543 575 698 782 879 905 926 964 993 1027 1119 1155 1173 1211 1341 1343 1365 1413 1423 1436 1438 1622 2857 2898 2917 2956 2977 2986 3007 3014", "structure_Å": "C1 0.00 0.00 3.46; H2 -0.35 0.24 4.48; H3 -0.74 -0.66 2.99; H4 0.95 -0.55 3.53; C5 0.17 1.29 2.64; C6 -1.18 2.04 2.49; H7 -2.03 1.35 2.59; H8 -1.19 3.51 1.96; H9 -1.31 2.71 3.36; C10 1.23 2.18 3.31; H11 0.93 2.41 4.35; H12 2.21 1.68 3.33; H13 1.34 3.14 2.77; N14 0.64 0.92 1.26; O15 -1.25 4.50 1.42; W(s) -1.73 2.54 0.18; W(s) -0.74 -0.03 0.00; W(s) 1.16 2.54 0.01; W(s) 2.05 -0.07 0.07; W(s) -2.63 5.20 0.03; W(s) 0.22 5.11 0.04"}}, "run_times": ["a search for a fragment's poses with the learned potential PET-MAD (78 atoms): 630 s on 16 vCPUs (Intel Xeon).", "a search for a step's saddles with the learned potential PET-MAD (79 atoms): 443 s on 16 vCPUs (Intel Xeon).", "rev-vdW-DF2 search for a saddle and its ends in our DFT code, with the learned potential PET-MAD choosing the steps, 2 runs (79 atoms): 649 to 1,876 s each on 16 vCPUs (AMD EPYC, Intel Xeon).", "rev-vdW-DF2 relaxation of a slab in our DFT code (64 atoms): 78 s on 16 vCPUs (Intel Xeon).", "rev-vdW-DF2 single point on a slab in our DFT code, with a search for lower electronic states, 3 runs (64 to 79 atoms): 122 to 322 s each on 16 vCPUs (AMD EPYC, Intel Xeon).", "r²SCAN+rVV10 single point on a slab in our DFT code, with a search for lower electronic states, 2 runs (64 to 79 atoms): 151 to 191 s each on 16 vCPUs (AMD EPYC).", "optB88-vdW single point on a slab in our DFT code, with a search for lower electronic states, 2 runs (64 to 79 atoms): 45 to 136 s each on 16 vCPUs (AMD EPYC, Intel Xeon).", "RPBE single point on a slab in our DFT code, with a search for lower electronic states, 2 runs (64 to 79 atoms): 29 to 237 s each on 16 vCPUs (AMD EPYC, Intel Xeon).", "searches for saddles and their ends with a learned potential, and not DFT (79 atoms): 29 s on one shared H100.", "rev-vdW-DF2 force constants of an adsorbate by finite differences in our DFT code, 3 runs (79 atoms): 898 to 1,878 s each on 16 vCPUs (AMD EPYC, Intel Xeon)."]}